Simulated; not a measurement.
{"material": "amorphous Ga₇Se₉₃", "nominal_atomic_percent": {"Ga": 7.0, "Se": 93.0}, "how_its_cells_were_made": "A learned potential (a NEP) cooled 6 melts of about 101 atoms (starting temperature 1200 K) at 0.7 K/ps, under 0.3 GPa, and another, PET-MAD, annealed them. VASP, in r²SCAN+rVV10 without spin, then relaxed each glass's atoms and volume at 0 K. The melts were cooled under a load, which was chosen to bring six trial glasses near their measured densities. So fast a quench leaves more disorder than a real glass has, and the composition may really crystallise or unmix.", "cell": "Number 4 of 6. One cell's values scatter about the glass's.", "atoms_in_the_cell": {"Ga": 6, "Se": 92}, "structure": {"method": "A learned potential's quench, last relaxed in r²SCAN+rVV10 by our DFT code.", "cubic_cell_side_angstrom": 14.47, "positions_angstrom": {"Ga": [[4.0, 6.0, 8.31], [3.66, 8.05, 11.35], [0.46, 6.57, 9.71], [0.74, 9.05, 12.47], [2.49, 4.45, 11.61], [1.22, 3.3, 8.11]], "Se": [[12.34, 5.6, 3.05], [5.18, 4.32, 7.07], [6.71, 13.81, 5.28], [1.62, 8.7, 10.11], [9.54, 13.21, 8.43], [10.99, 14.37, 12.01], [0.03, 0.73, 3.15], [7.78, 6.35, 11.15], [12.11, 9.14, 3.57], [3.75, 0.05, 2.93], [6.7, 12.11, 13.81], [7.3, 0.13, 1.92], [5.0, 5.42, 4.97], [11.74, 3.61, 12.58], [10.19, 10.53, 3.5], [11.12, 2.03, 4.43], [9.72, 0.91, 9.28], [7.0, 8.91, 1.15], [7.34, 1.13, 8.92], [2.68, 2.52, 10.0], [14.39, 11.64, 2.4], [12.82, 10.34, 7.69], [13.15, 0.77, 8.52], [6.79, 3.19, 9.79], [9.68, 10.08, 10.51], [9.05, 9.28, 0.13], [13.21, 7.85, 13.06], [13.33, 3.1, 8.32], [9.36, 10.56, 6.68], [8.51, 12.08, 10.3], [7.1, 10.25, 5.95], [13.49, 8.19, 6.96], [9.1, 2.14, 5.65], [2.67, 8.08, 13.53], [4.26, 2.27, 3.52], [8.83, 5.72, 1.58], [0.23, 11.62, 8.25], [3.28, 11.31, 1.14], [12.12, 13.36, 13.85], [9.64, 14.45, 1.87], [2.99, 14.01, 12.0], [2.51, 8.39, 4.64], [12.97, 13.48, 2.72], [13.13, 14.26, 6.38], [12.77, 6.86, 8.76], [5.87, 5.85, 13.91], [13.81, 10.54, 4.38], [4.43, 11.55, 13.58], [4.63, 8.24, 7.69], [9.96, 11.18, 1.28], [5.68, 9.36, 11.27], [2.55, 9.0, 6.95], [10.18, 1.9, 12.97], [3.2, 3.37, 13.65], [2.13, 2.9, 4.35], [2.08, 1.8, 6.43], [7.47, 7.18, 2.76], [9.91, 8.49, 7.57], [7.14, 11.78, 4.19], [10.04, 7.12, 5.64], [2.88, 0.09, 0.76], [11.87, 10.64, 11.22], [11.1, 4.86, 10.7], [10.9, 6.86, 1.66], [0.34, 11.38, 11.86], [13.59, 4.44, 1.47], [9.31, 3.9, 7.15], [4.54, 9.23, 3.86], [0.3, 5.22, 11.62], [10.47, 2.17, 2.19], [4.37, 14.32, 7.99], [2.61, 4.61, 1.09], [0.86, 1.36, 1.07], [3.0, 12.18, 10.46], [5.05, 12.53, 9.37], [6.75, 14.44, 14.1], [4.89, 5.76, 1.5], [0.67, 13.02, 6.41], [2.78, 5.79, 4.47], [12.02, 9.87, 13.45], [14.4, 13.17, 13.41], [4.34, 5.77, 10.72], [7.15, 3.83, 13.53], [10.05, 6.75, 11.66], [4.43, 13.43, 5.85], [1.32, 0.96, 11.25], [8.22, 5.75, 6.2], [3.7, 9.0, 1.59], [1.65, 5.67, 7.76], [6.96, 8.08, 9.77], [0.7, 5.99, 0.59], [5.99, 2.55, 11.97]]}}, "density": {"method": "The volume that VASP's r²SCAN+rVV10 gave after the learned potential's quench.", "known_error": "It was about 4% under the measured density in 32 chalcogenide glasses and films.", "g_per_cm3": 4.21}, "thermal_conductivity": {"method": "Calculated by the harmonic theory of Allen and Feldman, in r²SCAN+rVV10 without spin, by our plane-wave PAW DFT code. That relaxed the cell's atoms again at its volume, to 0.003 eV/Å, and found its force constants by perturbation theory, at 420 eV and Γ. They were interpolated to 4×4×4 wavevectors, with the long-ranged forces of the Born charges. A mode's diffusivity sums its couplings to the others by the heat flux, and we gave that sum's delta function a Gaussian's standard deviation of 0.36 meV, which is four spacings of the lower half of the modes. The modes have Bose–Einstein statistics, and the structure is frozen at every temperature. Anharmonicity, the long free paths of sound waves, any electrons' heat and a film's interfaces are left out.", "known_error": "It usually reads low, and it failed its check on changes. For about 35 chalcogenide glasses and films at room temperature, it gave a median of about 0.75 of the measured value, and 0.6 to 1.15 for eight in ten. Most bulk selenides read about 0.7, as did Ge₂Sb₂Te₅, the best-measured film, while one laboratory's films and two Te-rich glasses mostly read high. It followed the changes among bulk Ge–Ga–Se glasses, but among like tellurides it did worse than assuming none. Other temperatures are unchecked, and many such glasses soften or crystallise below 600 K.", "at_300_k_w_per_m_k": 0.147, "along_x_y_and_z_at_300_k_w_per_m_k": [0.147, 0.166, 0.129], "by_temperature_w_per_m_k": {"100 K": 0.133, "150 K": 0.141, "200 K": 0.145, "250 K": 0.146, "300 K": 0.147, "400 K": 0.148, "500 K": 0.149, "600 K": 0.149}}, "dielectric_response": {"method": "Perturbation theory in r²SCAN+rVV10 by our DFT code, on one shifted k-point, with the ions' part from the harmonic modes at Γ. One soft mode can dominate that part in a cell.", "known_error": "These weren't checked against measurements, and defect levels in a quenched cell's gap can inflate them. In 99 chalcogenide cells the electronic constant was a median 6% above that of a method in VASP, and the static one 9%. In this cell, the program warned that the k-points may be too few for this response.", "electronic_dielectric_constant": 7.79, "static_dielectric_constant": 10.8, "mean_born_charges_e": {"Ga": 2.49, "Se": -0.16}}, "run_times": ["r²SCAN+rVV10 relaxation, perturbation theory with a field and Allen–Feldman sums in our DFT code (98 atoms): 3,765 s on 16 vCPUs (AMD EPYC)."]}